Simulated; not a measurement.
{"formula": "RhPdGe2", "space_group": "P2_1/m", "property": "orbital make-up of the electronic states", "method": {"name": "r²SCAN, with Löwdin's projections of the states", "program": "our DFT code", "known_error": "In our tests on 61 crystals, our DFT code and VASP agreed within 0.05 eV on a centre and 1 point on a share nine times in ten, but another choice of orbitals often changes a share by 10 to 60% of itself, and typically moves a centre by 0.1 eV, or by 0.3 for an early metal's d and 0.7 for a metal's p."}, "notes": ["Our DFT code projects the states on free atoms' orbitals, made orthogonal by Löwdin's method, and our own script averages over energy, so counts and shares are approximate.", "A shell's centre is the mean energy of the middle 80% of its filled states, over all its element's atoms, and its marks are the means around their 10% and 90% points. Its count includes its share of the bonds, so a formally empty shell has one too.", "Energies are from the Fermi level, and states are counted down to −12 eV, or −17 for Ge 4s and Ge 4p. A shell may have gaps between its marks, so its centre is a mean and needn't be a level. Weight in a distant band can pull a mark far out, and the centre too.", "Densities of states are of both spins, and are converged to about 5%, except beside narrow peaks and in dips. Those at the Fermi level are averaged over about 0.1 eV, so beside a steep edge they take in its tail.", "The rest of the states lies in shells that aren't named, such as most elements' outer s, or in no orbital, as between the atoms. Most metals' empty p shells aren't projected on, so their neighbours' counts and shares take in part of that weight."], "values": {"filled_shells": {"Rh 4d": {"electrons_per_atom": 8.4, "centre_eV": -2.96, "lower_mark_eV": -5.5, "upper_mark_eV": -1.2}, "Pd 4d": {"electrons_per_atom": 9.2, "centre_eV": -3.8, "lower_mark_eV": -5.7, "upper_mark_eV": -2.0}, "Ge 4s": {"electrons_per_atom": 1.4, "centre_eV": -9.02, "lower_mark_eV": -11.1, "upper_mark_eV": -3.3}, "Ge 4p": {"electrons_per_atom": 2.6, "centre_eV": -3.81, "lower_mark_eV": -7.3, "upper_mark_eV": -0.9}}, "states_at_the_fermi_level_per_eV_per_atom": 0.33, "mean_states_per_eV_per_atom_in_ranges_from_the_fermi_level": {"−1.5 to 0 eV": 0.47, "−0.3 to 0 eV": 0.28, "0 to 0.3 eV": 0.29, "0 to 1.5 eV": 0.29}, "shares_at_the_fermi_level_percent": {"Ge 4p": 34, "Rh 4d": 33, "Pd 4d": 20, "Ge 4s": 7, "the rest": 5}, "states_at_the_fermi_level_per_eV_per_atom_of_its_element": {"Rh 4d": 0.44, "Pd 4d": 0.27, "Ge 4s": 0.046, "Ge 4p": 0.23}}, "structure": {"cell": {"a": 5.637, "b": 3.508, "c": 6.315, "beta": 90.48}, "sites": [["Rh", "2e", 0.002, 0.25, 0.3033], ["Pd", "2e", 0.5028, 0.25, 0.1963], ["Ge", "2e", 0.1758, 0.25, 0.9252], ["Ge", "2e", 0.7011, 0.25, 0.5767]], "relaxed_in": "r²SCAN", "starting_structure": "a calculated one from the Open Quantum Materials Database"}, "ground_state": {"method": "r²SCAN", "program": "our DFT code", "energy_above_hull_meV_per_atom": 0, "magnetic_order": "none"}, "notes_on_the_results": {"notes": ["Within 1.5 eV of the Fermi level the density of states, per eV and atom and averaged over about 0.1 eV, is highest (0.68) at −1.05 eV. Within 1.5 eV of the Fermi level it is lowest (0.25) at +0.45 eV."]}, "run_times": {"this_property": ["Our DFT code, r²SCAN single point with density of states (8 atoms, 420 k-points, 2,508-point k-mesh for the density of states): 50 s on 16 vCPUs (Intel Xeon)."]}}